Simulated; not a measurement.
{"material": "amorphous SiO₂/largely crystalline HfO₂ with an oxide layer of La, at 10.9×10¹⁴ cations/cm²", "family": "thinner and thicker dipole layers between amorphous silica and largely crystalline hafnia", "design": {"dopant": "La", "codopant": null, "share": 50, "cations": 12}, "added_cations_1e14_per_cm2": {"La": 10.88}, "method": "Learned potentials made this structure. NEP89 quenched the two films, and PET-MAD relaxed them, and then, with every mass set to 25 u, melted the middle of the stack at 5000 K, held it at 3200 K for 4.5 ps, cooled it to 1400 K in 9 ps and then to 100 K, and relaxed it. r²SCAN at 500 eV (PAW, Γ point, dipole correction) then relaxed it for up to 12 steps, towards 0.12 eV/Å. Atoms tagged 0 stayed where the potentials put them, and those tagged 2 moved as one body. The undoped stacks' and crystalline oxides' values were calculated beforehand in the DFT code, with the same PAW files. A threshold shift is the vacuum step of a blank, which is the same stack with a layer of HfO₂, less this stack's. The blank's layer has as many cations as this one. What HSE06 adds to the blank is taken from a blank with eight. No cell was tested for whether bonds still join the silica to the hafnia.", "check_against_measurements": "At this dose the method failed its check. With La, Al and Y, mean shifts from the blank were 0.37 V off, where predicting no shift gives 0.29, though the three came out in the measured order. From the stack with no layer, which wasn't the check's zero, they were 0.20 V off. The measured values were interpolated or scaled from other doses, and the other elements and quantities are unchecked at this one. Measured with La alone, in other stacks: −55 mV for each 10¹⁴/cm² (Suarez-Segovia et al., IEEE Electron Device Letters), and −0.35 V from a cap of unknown dose (Sato et al., VLSI Symposium 2008).", "limits": "There is no silicon channel, gate metal or fixed charge, and the layer was put at the interface by hand. The potentials have no explicit long-range electrostatics. PET-MAD's energies favour large dipoles more than r²SCAN's do, so it probably exaggerates differences between layers. The slab's free faces can set its gap. The melt's height is fixed by an assumed volume for each oxide, which the added thickness mostly repeats.", "note": "This is one small glass. Its step scatters from glass to glass by 0.6 to 1.2 V, depending on the layer, so only the mean of many is a prediction. A state's shares are as the DFT code divides it among the atoms, and another division would give other shares.", "zero_of_the_shifts": "The blank only adds HfO₂ to HfO₂, which should shift nothing, yet its vacuum step lies 0.41 ± 0.05 V from that of the stack with no layer, for an unknown cause. So the zero of these shifts is unsure by about that much, and those from the blank were mostly more negative than the measured ones.", "threshold_shift_of_all_cells_V": {"mean": -0.911, "standard_error": 0.063, "cells": 128, "mean_from_the_stack_with_no_layer": -0.501}, "r2SCAN": {"vacuum_step_hafnia_less_silica_eV": -0.205, "slab_gap_eV": 4.129, "highest_filled_state_shares": {"O": 0.87, "Si": 0.0, "Hf": 0.0, "La": 0.12}, "lowest_empty_state_shares": {"O": 0.54, "Si": 0.06, "Hf": 0.03, "La": 0.37}, "threshold_shift_V": -1.047, "largest_force_left_eV_per_angstrom": 0.117, "dopants": {"La": {"effective_coordination_number": 5.21, "oxygen_bond_angstrom": 2.404, "share_of_its_oxygens_on_Si": 0.46, "share_of_its_oxygens_on_Hf": 0.49}}, "Si_O_Si_bridges": 39, "oxygens_on_one_Si": 18, "O_O_bonds": 0}, "structure_from_the_learned_potentials": {"cell_angstrom": [10.5, 10.5, 31.0], "elements": "O O O O Si O O Si Si Si O O Si O O O O Si Si O O O O O Si Si O Si O O O O O Si Si Si O Si Si Si Si O O O O O O Si O O O O O O O O O O Si Si Si O O Si O O Si O O O Si O O O Hf O O Hf O O O Hf O O Hf O Hf Hf O O O O Hf Hf Hf O O O Hf Hf O O O O O O O Hf Hf Hf Hf O O Hf Hf O O O O Hf O O Hf Hf O Hf O Hf O O O Hf O O O O O O Hf O O O O O La La La O La O O O La La O O O La O O O O La La La O La O O O O La O O", "tags": "010010111110011101101110100110101000000001110010011010100001000001101110212112121222212221121112211222222211111112221111121121121212121222221211111111111111111111111111111111", "positions_angstrom": [[6.782, 2.084, 7.488], [0.04, 9.378, 12.106], [2.41, 1.189, 8.286], [6.141, 0.869, 5.249], [9.473, 6.268, 15.986], [6.708, 7.78, 6.517], [7.138, 6.742, 10.431], [1.19, 4.425, 12.161], [10.086, 5.094, 9.774], [7.274, 4.237, 15.759], [2.24, 1.526, 10.752], [4.824, 8.987, 5.37], [7.979, 6.825, 6.935], [4.622, 1.939, 11.769], [4.72, 5.988, 10.012], [9.803, 6.67, 10.315], [10.348, 5.186, 8.17], [2.668, 0.393, 9.665], [8.438, 7.503, 9.89], [9.706, 1.882, 7.891], [1.404, 5.832, 12.902], [7.297, 3.721, 14.211], [8.964, 4.109, 10.294], [5.014, 4.557, 7.686], [5.251, 0.551, 11.11], [10.426, 5.354, 6.555], [1.465, 5.712, 6.103], [2.388, 0.045, 16.609], [1.971, 9.402, 9.449], [2.702, 5.34, 8.381], [0.995, 4.78, 10.569], [10.083, 3.88, 5.998], [2.596, 8.33, 13.367], [9.359, 0.531, 8.725], [7.016, 2.098, 5.876], [4.957, 0.007, 5.977], [5.346, 5.989, 5.427], [6.513, 0.741, 8.345], [1.21, 9.049, 8.009], [5.143, 7.518, 6.037], [9.977, 2.309, 6.344], [8.484, 8.947, 10.599], [8.525, 0.428, 12.624], [5.267, 6.754, 12.46], [9.336, 6.486, 6.06], [7.905, 10.429, 8.364], [4.095, 10.367, 10.168], [2.366, 6.455, 7.254], [0.948, 1.643, 6.01], [0.048, 3.5, 12.821], [6.273, 1.092, 9.926], [7.331, 5.355, 7.124], [10.11, 7.29, 14.937], [8.602, 1.874, 5.536], [3.824, 3.508, 9.802], [1.222, 7.476, 7.799], [6.362, 3.542, 5.475], [3.753, 7.246, 6.9], [2.174, 0.802, 6.69], [5.908, 5.984, 11.194], [5.979, 4.816, 6.405], [10.334, 9.829, 8.284], [5.356, 10.391, 7.574], [4.13, 4.898, 9.002], [1.809, 9.721, 6.661], [0.003, 5.022, 16.22], [3.344, 2.701, 11.11], [3.577, 0.885, 5.869], [9.553, 0.804, 10.305], [6.265, 4.494, 11.686], [9.255, 10.127, 11.449], [8.545, 7.534, 8.255], [7.772, 5.624, 23.925], [5.91, 1.641, 22.001], [2.52, 6.743, 24.222], [2.454, 6.938, 22.09], [2.62, 4.279, 21.966], [9.522, 1.491, 24.223], [8.196, 3.424, 16.787], [7.77, 8.15, 23.733], [6.138, 6.991, 17.845], [4.27, 4.159, 25.322], [4.262, 2.903, 23.738], [6.02, 8.116, 25.684], [2.52, 1.494, 24.223], [7.856, 7.447, 19.849], [6.022, 6.742, 24.216], [4.27, 9.408, 25.319], [2.523, 5.309, 25.751], [2.114, 7.288, 17.543], [2.51, 9.451, 21.811], [0.767, 8.149, 23.735], [7.68, 8.256, 17.882], [2.581, 0.353, 20.33], [4.284, 3.117, 21.591], [6.024, 5.307, 25.745], [0.768, 2.9, 23.74], [4.075, 7.011, 20.06], [5.856, 0.469, 19.96], [6.021, 1.492, 24.221], [9.521, 2.864, 25.693], [2.518, 8.116, 25.691], [6.02, 0.056, 25.748], [2.522, 0.058, 25.749], [4.27, 0.377, 23.929], [7.77, 2.9, 23.737], [8.082, 4.099, 20.143], [9.744, 0.531, 19.932], [7.614, 2.786, 21.574], [0.976, 2.99, 21.651], [4.357, 8.336, 21.593], [0.916, 7.088, 19.943], [6.423, 9.716, 18.438], [0.77, 9.405, 25.32], [7.771, 9.404, 25.318], [9.521, 0.054, 25.75], [5.915, 1.786, 18.203], [9.486, 9.585, 21.469], [5.988, 4.13, 21.676], [0.543, 8.295, 18.24], [9.558, 7.084, 22.146], [7.771, 0.375, 23.931], [2.458, 5.677, 20.478], [7.875, 8.281, 21.641], [9.52, 8.113, 25.688], [0.712, 8.291, 21.598], [3.939, 4.358, 19.712], [7.772, 4.158, 25.318], [6.039, 7.015, 22.05], [9.52, 5.307, 25.747], [0.963, 9.612, 19.771], [0.771, 4.156, 25.324], [2.571, 1.699, 22.084], [6.02, 2.867, 25.689], [4.207, 9.62, 19.944], [0.771, 0.373, 23.93], [0.773, 5.622, 23.931], [2.519, 2.867, 25.695], [9.523, 6.741, 24.218], [4.262, 8.152, 23.735], [9.576, 2.112, 21.965], [4.27, 5.626, 23.93], [0.84, 4.379, 20.178], [0.974, 1.624, 20.177], [9.667, 4.176, 18.546], [4.761, 4.748, 14.042], [4.787, 8.658, 13.905], [0.999, 9.638, 16.66], [4.092, 2.78, 17.74], [4.348, 6.744, 15.116], [4.151, 1.733, 20.067], [5.702, 10.082, 12.248], [7.948, 1.064, 17.085], [0.66, 2.936, 15.125], [9.634, 1.893, 18.41], [3.597, 9.623, 15.985], [2.833, 0.437, 18.147], [1.601, 7.752, 11.589], [2.282, 1.482, 15.877], [6.194, 9.473, 21.421], [2.717, 4.319, 15.142], [9.481, 7.033, 17.493], [4.283, 8.283, 17.869], [2.043, 6.556, 15.217], [9.677, 9.662, 14.585], [2.683, 3.668, 12.227], [6.2, 5.695, 19.946], [9.607, 1.238, 15.33], [9.241, 9.612, 18.512], [5.705, 4.152, 16.201], [7.776, 1.157, 20.249], [8.131, 2.984, 12.094], [7.89, 9.213, 16.061], [7.941, 5.781, 15.744]]}, "structure_after_r2SCAN": {"cell_angstrom": [10.5, 10.5, 31.0], "elements": "O O O O Si O O Si Si Si O O Si O O O O Si Si O O O O O Si Si O Si O O O O O Si Si Si O Si Si Si Si O O O O O O Si O O O O O O O O O O Si Si Si O O Si O O Si O O O Si O O O Hf O O Hf O O O Hf O O Hf O Hf Hf O O O O Hf Hf Hf O O O Hf Hf O O O O O O O Hf Hf Hf Hf O O Hf Hf O O O O Hf O O Hf Hf O Hf O Hf O O O Hf O O O O O O Hf O O O O O La La La O La O O O La La O O O La O O O O La La La O La O O O O La O O", "tags": "010010111110011101101110100110101000000001110010011010100001000001101110212112121222212221121112211222222211111112221111121121121212121222221211111111111111111111111111111111", "positions_angstrom": [[6.782, 2.084, 7.488], [0.17, 9.437, 11.988], [2.41, 1.189, 8.286], [6.141, 0.869, 5.249], [9.866, 6.454, 15.83], [6.708, 7.78, 6.517], [7.179, 6.736, 10.386], [1.272, 4.493, 12.135], [10.131, 5.121, 9.781], [7.649, 4.433, 15.749], [2.248, 1.516, 10.751], [4.824, 8.987, 5.37], [7.979, 6.825, 6.935], [4.624, 1.934, 11.765], [4.758, 5.972, 10.001], [9.847, 6.697, 10.298], [10.348, 5.186, 8.17], [2.687, 0.392, 9.664], [8.478, 7.519, 9.892], [9.706, 1.882, 7.891], [1.592, 5.862, 12.901], [7.524, 3.827, 14.233], [9.03, 4.118, 10.293], [5.014, 4.557, 7.686], [5.289, 0.599, 11.068], [10.426, 5.354, 6.555], [1.465, 5.712, 6.103], [2.85, 0.214, 16.505], [2.002, 9.402, 9.424], [2.702, 5.34, 8.381], [1.063, 4.851, 10.551], [10.083, 3.88, 5.998], [2.788, 8.42, 13.304], [9.359, 0.531, 8.725], [7.016, 2.098, 5.876], [4.957, 0.007, 5.977], [5.346, 5.989, 5.427], [6.513, 0.741, 8.345], [1.21, 9.049, 8.009], [5.143, 7.518, 6.037], [9.977, 2.309, 6.344], [8.519, 8.959, 10.614], [8.658, 0.444, 12.649], [5.366, 6.814, 12.407], [9.336, 6.486, 6.06], [7.905, 10.429, 8.364], [4.119, 10.375, 10.169], [2.366, 6.455, 7.254], [0.948, 1.643, 6.01], [0.111, 3.611, 12.81], [6.258, 1.172, 9.88], [7.331, 5.355, 7.124], [10.476, 7.459, 14.752], [8.602, 1.874, 5.536], [3.819, 3.507, 9.799], [1.222, 7.476, 7.799], [6.362, 3.542, 5.475], [3.753, 7.246, 6.9], [2.174, 0.802, 6.69], [5.966, 5.982, 11.165], [5.979, 4.816, 6.405], [10.334, 9.829, 8.284], [5.356, 10.391, 7.574], [4.13, 4.898, 9.002], [1.809, 9.721, 6.661], [0.401, 5.21, 16.063], [3.35, 2.695, 11.112], [3.577, 0.885, 5.869], [9.561, 0.826, 10.293], [6.336, 4.516, 11.712], [9.316, 10.142, 11.437], [8.545, 7.534, 8.255], [8.316, 5.796, 23.772], [6.442, 1.816, 21.841], [3.064, 6.915, 24.068], [2.979, 7.105, 21.943], [3.148, 4.462, 21.826], [10.066, 1.664, 24.07], [8.606, 3.65, 16.756], [8.314, 8.322, 23.58], [6.642, 7.19, 17.697], [4.814, 4.332, 25.168], [4.806, 3.075, 23.585], [6.565, 8.288, 25.531], [3.064, 1.667, 24.07], [8.391, 7.612, 19.696], [6.567, 6.914, 24.063], [4.814, 9.581, 25.166], [3.067, 5.481, 25.598], [2.577, 7.498, 17.44], [3.047, 9.612, 21.688], [1.312, 8.322, 23.582], [8.165, 8.457, 17.77], [3.106, 0.5, 20.215], [4.805, 3.295, 21.449], [6.568, 5.48, 25.592], [1.313, 3.073, 23.587], [4.591, 7.194, 19.909], [6.359, 0.67, 19.814], [6.566, 1.664, 24.068], [10.066, 3.037, 25.54], [3.062, 8.289, 25.538], [6.565, 0.228, 25.595], [3.066, 0.23, 25.596], [4.814, 0.55, 23.776], [8.314, 3.072, 23.584], [8.595, 4.298, 20.011], [10.275, 0.743, 19.815], [8.14, 2.969, 21.415], [1.519, 3.162, 21.496], [4.912, 8.506, 21.445], [1.404, 7.253, 19.806], [6.92, 9.906, 18.302], [1.315, 9.577, 25.167], [8.316, 9.577, 25.165], [10.066, 0.227, 25.596], [6.372, 1.939, 18.052], [10.0, 9.76, 21.332], [6.508, 4.296, 21.525], [1.001, 8.491, 18.141], [10.1, 7.244, 21.997], [8.316, 0.547, 23.778], [2.976, 5.859, 20.337], [8.408, 8.451, 21.489], [10.064, 8.286, 25.534], [1.232, 8.462, 21.459], [4.451, 4.532, 19.564], [8.317, 4.33, 25.165], [6.576, 7.185, 21.894], [10.064, 5.48, 25.594], [1.468, 9.784, 19.662], [1.316, 4.329, 25.171], [3.106, 1.875, 21.95], [6.564, 3.04, 25.536], [4.75, 9.797, 19.832], [1.316, 0.546, 23.777], [1.317, 5.794, 23.778], [3.064, 3.039, 25.542], [10.067, 6.913, 24.065], [4.806, 8.324, 23.582], [10.11, 2.281, 21.791], [4.814, 5.798, 23.777], [1.397, 4.53, 20.004], [1.527, 1.794, 20.042], [10.178, 4.413, 18.434], [5.119, 4.909, 14.086], [5.024, 8.788, 13.81], [1.459, 9.815, 16.534], [4.526, 2.974, 17.613], [4.703, 6.962, 15.137], [4.648, 1.906, 19.936], [5.906, 10.155, 12.139], [8.44, 1.257, 17.032], [1.098, 3.088, 15.056], [10.196, 2.124, 18.293], [4.041, 9.823, 15.808], [3.346, 0.505, 18.04], [1.712, 7.767, 11.586], [2.756, 1.685, 15.846], [6.745, 9.647, 21.269], [3.163, 4.476, 15.211], [9.948, 7.232, 17.322], [4.766, 8.466, 17.723], [2.396, 6.715, 15.197], [10.117, 9.839, 14.504], [2.698, 3.641, 12.237], [6.696, 5.865, 19.784], [10.052, 1.458, 15.218], [9.739, 9.816, 18.406], [6.1, 4.423, 16.271], [8.293, 1.362, 20.057], [8.296, 3.018, 12.144], [8.392, 9.431, 15.961], [8.34, 5.953, 15.583]]}, "run_times": ["melt and quench of 2 cells with the learned potential PET-MAD, 64 runs (174 atoms): 2,395 to 6,739 s each on 4 vCPUs (AMD EPYC, Intel Xeon).", "r²SCAN relaxation, 128 runs (174 atoms): 139 to 1,175 s each on 16 vCPUs (AMD EPYC, Intel Xeon).", "HSE06 single point, 4 runs (174 atoms): 492 to 1,382 s each on 16 vCPUs (AMD EPYC, Intel Xeon)."]}